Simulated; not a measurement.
{"formula": "C6H20N2O8P2", "space_group": "P2_1/c", "property": "relaxed structure and formation energy", "method": {"name": "r²SCAN+rVV10", "program": "dft", "known_error": "On molecular and organic crystals with hydrogen in our tests, none with a Hubbard U, it put 14 formation energies 0.1 eV per atom below their measured enthalpies, and made volumes 5% too small, on average. Its competing phases and elements may have used any of our builds. Put on one zero, their energies agreed within 0.13 meV per atom in nine of ten, but about one magnetic run in fifty ended in another state."}, "notes": ["The hull is built from a list of measured and predicted phases of these elements, in the same method. Most of those were relaxed by a learned potential and then loosely by DFT, which in a few left the potential's cell as it was.", "The formation energy leaves out zero-point energy, which matters with so much hydrogen, and in our tests those of compounds rich in N–H bonds lay 0.06 to 0.19 eV per atom below their measured enthalpies.", "The cohesive energy is relative to free atoms, and not to free molecules.", "The groups are judged by their atoms' distances, and leave out bonds to metals.", "A label such as C1 counts that element's sites, in the structure's order.", "The formation energy is relative to graphite, H₂ molecules, black P (measured enthalpies usually start from red P or else from white P, which lies higher), O₂ molecules and N₂ molecules.", "Our list of phases has no other structure of this formula, so none was compared.", "In a crystal of molecules, the gap in r²SCAN+rVV10 was typically 35 to 45% narrower than by G₀W₀ in our tests."], "values": {"formation_energy_eV_per_atom": -0.847, "energy_above_hull_meV_per_atom": 39, "cohesive_energy_eV_per_atom": 4.33, "band_gap_eV": 6.53, "gap_is_direct": true, "least_direct_gap_eV": 6.53, "density_g_per_cm3": 1.71, "volume_Å3_per_atom": 7.94, "magnetic_order": "none", "covalent_groups_of_non_metals_per_formula_unit": {"C6H16N2": 1, "H2PO4": 2}, "dimensions_of_bonding": 0, "is_polar": false, "nearest_neighbours_Å": {"H–O": 1.01, "H–N": 1.03, "C–H": 1.09, "P–O": 1.51}, "neighbours": {"C1": "1 H at 1.09 Å, 1 N at 1.49 Å and 2 C at 1.52 Å", "C2 and C3": "2 H at 1.09 to 1.10 Å (107 to 109° apart) and 2 C at 1.52 Å (C–C–C 110°)", "H1, H4, H6, H7 and H8": "1 C at 1.09 to 1.10 Å", "H2": "1 N at 1.03 Å, facing 1 O at 1.87 Å (N–H···O 169°)", "H3 and H5": "1 N at 1.04 Å, facing 1 O at 1.74 to 1.75 Å (N–H···O 172 to 173°)", "H9": "1 O at 1.01 Å, facing 1 O at 1.55 Å (O–H···O 172°)", "H10": "1 O at 1.03 Å, facing 1 O at 1.48 Å (O–H···O 176°)", "P": "4 O (2 at 1.51 and 2 at 1.58 Å)", "O1": "1 P at 1.51 Å", "O2": "1 H at 1.48 Å (bonded to another atom) and 1 P at 1.51 Å", "O3 and O4": "1 H at 1.01 to 1.03 Å and 1 P at 1.58 Å", "N": "3 H (1 at 1.03 and 2 at 1.04 Å) and 1 C at 1.49 Å"}, "lowest_mixture_of_other_formulas": [{"formula": "NH4H2PO4", "space_group": "Fdd2", "share_of_atoms": 0.632, "formation_energy_eV_per_atom": -1.296, "structure_is_from": "the Materials Project"}, {"formula": "CH4", "space_group": "I-43m", "share_of_atoms": 0.263, "formation_energy_eV_per_atom": -0.258, "structure_is_from": "the Materials Project"}, {"formula": "C", "share_of_atoms": 0.105}], "energy_above_that_mixture_meV_per_atom": 39}, "measured": ["Measured at 298 K: a = 6.298 Å, b = 8.606 Å, c = 11.824 Å and β = 101.84° (Dakhlaoui et al., Acta Crystallographica E, 2007; COD 2212349). The relaxed volume is 3.7% smaller. In the measured cell, the relaxed fractional coordinates put every atom but H within 0.10 Å of its measured place, and every H within 0.24 Å. A measured place of H is often rough, above all where it was found with X-rays, which hardly see H and put it too near the atom that it is bonded to.", "Measured: volume 8.25 Å³/atom (293 K, diffraction)."], "structure": {"cell": {"a": 6.224, "b": 8.496, "c": 11.682, "beta": 102.18}, "sites": [["C", "4e", 0.0029, 0.1069, 0.0967], ["C", "4e", 0.1738, 0.1206, 0.0216], ["C", "4e", 0.2128, 0.5402, 0.472], ["H", "4e", 0.0672, 0.0329, 0.1728], ["H", "4e", 0.1076, 0.1845, 0.6866], ["H", "4e", 0.108, 0.6615, 0.9257], ["H", "4e", 0.1152, 0.2043, 0.9503], ["H", "4e", 0.1454, 0.7461, 0.7999], ["H", "4e", 0.2802, 0.6206, 0.5439], ["H", "4e", 0.3277, 0.1677, 0.0732], ["H", "4e", 0.3305, 0.5302, 0.4152], ["H", "4e", 0.3204, 0.0397, 0.4265], ["H", "4e", 0.4945, 0.1585, 0.7542], ["P", "4e", 0.3977, 0.5687, 0.155], ["O", "4e", 0.2595, 0.5403, 0.0342], ["O", "4e", 0.3384, 0.7151, 0.2157], ["O", "4e", 0.3508, 0.078, 0.3492], ["O", "4e", 0.3715, 0.0757, 0.7364], ["N", "4e", 0.0377, 0.7349, 0.8565]], "relaxed_in": "r²SCAN+rVV10", "before_relaxation": {"source": "a measured one from the Crystallography Open Database", "space_group": "P2_1/c", "cell": {"a": 6.298, "b": 8.606, "c": 11.824, "beta": 101.84}, "sites": [["C", "4e", 0.0026, 0.1048, 0.0965], ["C", "4e", 0.1685, 0.1218, 0.0202], ["C", "4e", 0.2093, 0.536, 0.4696], ["H", "4e", 0.067, 0.039, 0.1613], ["H", "4e", 0.079, 0.201, 0.685], ["H", "4e", 0.105, 0.682, 0.914], ["H", "4e", 0.119, 0.187, 0.964], ["H", "4e", 0.135, 0.747, 0.805], ["H", "4e", 0.277, 0.607, 0.532], ["H", "4e", 0.301, 0.166, 0.0636], ["H", "4e", 0.301, 0.523, 0.422], ["H", "4e", 0.331, 0.044, 0.409], ["H", "4e", 0.472, 0.145, 0.748], ["P", "4e", 0.4003, 0.571, 0.1534], ["O", "4e", 0.264, 0.5499, 0.0343], ["O", "4e", 0.3465, 0.7128, 0.2171], ["O", "4e", 0.3522, 0.0776, 0.3514], ["O", "4e", 0.3693, 0.0751, 0.7283], ["N", "4e", 0.0412, 0.7394, 0.8568]]}}, "notes_on_the_results": {"notes": ["DFT reaches this structure both by itself and after a learned potential has taken the relaxation's first steps. No distortion of lower symmetry was looked for, except any that an order of spins or orbitals brings, so the crystal may be unstable against one.", "The strongest bonds, judged by their lengths, form separate C₆H₁₆N₂ and H₂PO₄ groups, and the shortest contact between those is H–O at 1.48 Å. That joins two of one kind of part, and not parts of different kinds. Between atoms other than H it is O–O at 2.51 Å.", "The relaxed crystal is itself among the listed phases, and the Materials Project or the COD lists a sample in its space group.", "No moments survive from a start with parallel spins.", "The band gap is direct, at Γ. The valence bands are as high at a point near k = (0.18, 0, 0.27), to within 0.01 eV. Here k is in the reciprocal axes of the conventional cell."]}, "run_times": {"relaxation_and_ground_state": ["The learned potential PET-MAD, first guess at the structure, which DFT may not use (76 atoms): 50 s on 4 vCPUs (AMD EPYC).", "r²SCAN+rVV10 single point, 2 runs (76 atoms, 16 k-points, spin-polarised): 22 to 26 s each on 16 vCPUs (Intel Xeon).", "r²SCAN+rVV10 relaxation, 4 runs (76 atoms): from 8 s (12 k-points, 5 steps) to 32 s (16 k-points, 11 steps) on 16 vCPUs, summing to 76 s.", "r²SCAN+rVV10 single point with band energies, 2 runs (76 atoms, 16 k-points): 13 s (bands at 23 k-points) and 18 s (bands at 68 k-points) on 16 vCPUs (AMD EPYC).", "Together these used 45 vCPU-minutes."]}}